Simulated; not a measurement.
{"formula": "Ca14MgAl", "space_group": "Amm2", "property": "electric field gradients and quadrupole couplings", "method": {"name": "r²SCAN", "program": "dft", "known_error": "In our tests on 74 crystals, 83 quadrupole couplings of various elements lay typically 10% from the measured ones, and within 25% four times in five, though small ones can be far off."}, "notes": ["The gradients are for atoms at rest. Vzz is the tensor's principal value of largest size. A coupling is the size of eQVzz/h, for the isotope's tabulated quadrupole moment Q (Stone, IAEA, INDC(NDS)-0833, 2021). A site's number counts its element's sites in the structure's order."], "structure": {"cell": {"a": 9.786, "b": 11.211, "c": 11.254}, "sites": [["Ca", "2a", 0, 0, 0], ["Ca", "2a", 0, 0, 0.4877], ["Ca", "4c", 0.26, 0, 0.7401], ["Ca", "4c", 0.2946, 0, 0.2505], ["Ca", "4d", 0, 0.2458, 0.2436], ["Ca", "4e", 0.5, 0.23, 0.7394], ["Ca", "8f", 0.2801, 0.2444, 0.4927], ["Mg", "2b", 0.5, 0, 0.9879], ["Al", "2b", 0.5, 0, 0.508]], "relaxed_in": "r²SCAN", "starting_structure": "a calculated one from the Alexandria database"}, "values": {"sites": {"Ca1": {"Vzz_1e21_V_per_m2": 0.75, "asymmetry": 0.05, "isotope": "43Ca", "quadrupole_coupling_size_MHz": 0.735, "highest_NQR_line_MHz": 0.157}, "Ca2": {"Vzz_1e21_V_per_m2": 0.81, "asymmetry": 0.05, "isotope": "43Ca", "quadrupole_coupling_size_MHz": 0.799, "highest_NQR_line_MHz": 0.171}, "Ca3": {"Vzz_1e21_V_per_m2": -0.58, "asymmetry": 0.8, "isotope": "43Ca", "quadrupole_coupling_size_MHz": 0.577, "highest_NQR_line_MHz": 0.115}, "Ca4": {"Vzz_1e21_V_per_m2": 0.46, "asymmetry": 0.48, "isotope": "43Ca", "quadrupole_coupling_size_MHz": 0.459, "highest_NQR_line_MHz": 0.096}, "Ca5": {"Vzz_1e21_V_per_m2": -0.99, "asymmetry": 0.5, "isotope": "43Ca", "quadrupole_coupling_size_MHz": 0.982, "highest_NQR_line_MHz": 0.205}, "Ca6": {"Vzz_1e21_V_per_m2": -0.4, "asymmetry": 0.32, "isotope": "43Ca", "quadrupole_coupling_size_MHz": 0.397, "highest_NQR_line_MHz": 0.084}, "Ca7": {"Vzz_1e21_V_per_m2": 0.65, "asymmetry": 0.76, "isotope": "43Ca", "quadrupole_coupling_size_MHz": 0.642, "highest_NQR_line_MHz": 0.129}, "Mg": {"Vzz_1e21_V_per_m2": 0.95, "asymmetry": 0.02, "isotope": "25Mg", "quadrupole_coupling_size_MHz": 4.56, "highest_NQR_line_MHz": 1.37}, "Al": {"Vzz_1e21_V_per_m2": 1.26, "asymmetry": 0.17, "Vzz_axis": "along a", "isotope": "27Al", "quadrupole_coupling_size_MHz": 4.47, "highest_NQR_line_MHz": 1.33}}}, "ground_state": {"method": "r²SCAN", "program": "dft", "energy_above_hull_meV_per_atom": 51, "magnetic_order": "none"}, "notes_on_the_results": {"notes": ["By Löwdin's projections, Al's p orbital along the axis of Vzz holds 0.95 electrons, and the two across it 1.03 each on average. These counts move charge from anions to cations, so they compare only between sites with like neighbours, and to about 0.03 electron. In our tests an imbalance of under 0.2 electron followed the gradient poorly.", "At Ca1, Ca2, Ca3, Ca4, Ca5, Ca6, Ca7 and Mg, a coarser mesh of k-points may change the gradient by up to a quarter, or by 0.04 × 10²¹ V/m² where it is small."]}, "run_times": {"this_property": ["r²SCAN single point with electric field gradients, 2 runs (16 atoms): 21 s (150 k-points) and 35 s (320 k-points) on 16 vCPUs (AMD EPYC).", "r²SCAN single point (16 atoms, 360 k-points): 51 s on 16 vCPUs (AMD EPYC).", "Together these used 29 vCPU-minutes."]}}